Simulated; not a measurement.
{"formula": "Mo2O3", "space_group": "R-3c", "property": "core-level shift in X-ray photoemission", "of": {"line": "O 1s", "reference": "IrO₂, in space group 136"}, "method": {"name": "r²SCAN without a U or spin–orbit coupling, with a core electron taken out of one atom in a supercell of 80 atoms, and the valence electrons relaxed (ΔSCF). Our own script subtracts the reference crystal's result", "program": "VASP 6.6.1, with our DFT code and pydefect 0.10.1 for a charged supercell's images", "known_error": "Our only tests on magnets were ten lines of Fe, Co, Ni, NiO, Co₃Sn₂S₂, CuBi₂O₄ and VN (to which r²SCAN gives moments), of which divalent Cu's lay 1.5 eV below the measured one, and the others from 0.7 below to 0.4 above, while in ionic oxides without moments most lines were about 1 eV too high."}, "notes": ["The spins were started in the crystal's antiferromagnetic order, but without its U. The reference, IrO₂, is calculated with no moments allowed, so any shift includes what the moments themselves do.", "The hole leaves the supercell charged. The screening part includes a correction of +0.35 eV for its periodic images, with the electrons' permittivity of 6.0 to 6.3 that our DFT code gives in PBEsol+U.", "Counted from the valence band's top, as the known error's measurements of such crystals are too, a shift tells as much of that top as of the atom's charge. Counted from the Fermi level, as most spectra are, the line would lie higher by up to that top's real distance from the conduction band. The top is r²SCAN's, whose error differs between kinds of state, so a small shift between two crystals with unlike tops may be the functional's.", "A positive shift is a higher binding energy than the reference's. The initial-state part is from the level's depth in the ground state, and the screening part is positive where the hole is screened less well than in the reference. Satellites, vibrations and surfaces are left out.", "The level's depth is from the crystal's own cell, and the screening part from two runs of the supercell with the same settings, with the hole and without. There the hole's atom is a species of its own, and the others may have softer PAW files.", "The reference was calculated at its measured structure.", "The remaining notes are on the crystal's structure and ground state.", "The gap in r²SCAN+U may be too narrow, but a U on Mo or W can also open a gap in a crystal that is really a metal.", "r²SCAN+U can choose the wrong magnetic order, or give one to a crystal that really has none."], "caution": "The crystal's structure or ground state is in some doubt; see the notes after the results.", "structure": {"cell": {"a": 5.293, "c": 14.885}, "sites": [["Mo", "12c", 0, 0, 0.1546], ["O", "18e", 0.3099, 0, 0.25]], "relaxed_in": "r²SCAN+U (U = 2.7 eV on Mo)", "starting_structure": "a calculated one from the Open Quantum Materials Database"}, "values": {"binding_energy_from_the_valence_band_top_eV": 530.68, "binding_energy_shift_eV": 0.68, "initial_state_part_eV": -0.28, "screening_part_eV": 0.96, "counted_from": "the valence band's top", "reference_counted_from": "the Fermi level"}, "ground_state": {"method": "r²SCAN+U", "program": "our DFT code", "energy_above_hull_meV_per_atom": 0, "magnetic_order": "antiferromagnetic"}, "notes_on_the_results": {"notes": ["The remaining notes are on the crystal's structure and ground state.", "The crystal's relaxation moved far from the starting structure.", "The lowest calculated mixture of competing phases rests on the fitted energy of Mo, with which that metal's compounds are usually off by 0.1 eV for each of its atoms, and seldom by over 0.3. Alloys and other metal-rich compounds of Mo are left out in r²SCAN+U, and one of them might lower the mixture.", "A U works against bonds between atoms of Mo or W, and favours moments in their place. In this crystal, atoms of Mo or W have moments, and their polyhedra share edges or faces. Not all such neighbours really bond. But if these do, their moments, their couplings and the gap may be false, and a form with shorter bonds may be more stable. An oxide may also seem much more stable than it is: of 36 with such moments, the U lowered the energy above the hull in 28, and by over 100 meV per atom in 11."]}, "run_times": {"this_property": ["Our DFT code, PBEsol+U DFPT permittivity and Born charges with their ground state (10 atoms, 196 k-points, further k-points of its own for the field's response, spin-polarised): 22 s on 16 vCPUs (AMD EPYC).", "pydefect, image-charge correction: 3 s on 4 vCPUs (AMD EPYC).", "Its runs, timed or not, include those on its reference."]}}